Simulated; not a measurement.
{"series": "Guests put into the same voids of amorphous Ru₅₀Ta₅₀, in which only the guest changes", "guest": "Li", "host": "amorphous Ru₅₀Ta₅₀", "what": "One extra Li atom, put in turn into each cell's roomiest void and the roomiest that lies 4.5 Å or more from that, and the lowest way that was found out of the place in which it comes to rest. That can be the site of a host atom, which it has pushed away. These are single hops, often uphill or with neighbours moving too, and not a path across the film.", "method": "Plane-wave PAW DFT in our DFT code, in neutral cells at the host's own lattice, with a Gaussian smearing of 0.1 eV and no vibrational terms. r²SCAN relaxed the atoms to about 0.025 eV/Å, and ran climbing-image elastic bands to 0.06, at the one k-point (¼, ¼, ¼) and without the program's default test that a top has only one unstable direction. Its energies are single points with a search for lower electronic states, on a shifted 2×2×2 mesh, with a smooth cutoff centred on 510 eV, and are extrapolated to no smearing. PBEsol and RPBE have the same structures, scaled to the host's volume in that functional, with no relaxation or search of their own, so a very low barrier can come out negative. They start from r²SCAN's state, or for a foreign guest from V to Ni afresh, with a moment on it.", "search": "The learned potential PET-MAD-S 1.6 let the guest fall, up to six times, to any lower state that it found within 2 Å or behind a barrier under 0.3 eV. It then pulled it in up to 16 directions until it rested in a well 2 Å or more away, and relaxed up to six of those paths. r²SCAN ran up to four of the lowest. From r²SCAN's start, another learned potential then made bands to up to 32 points around the guest, and r²SCAN ran up to three of the lowest. Where r²SCAN met a lower start, both searches proposed again from there, for up to six rounds in all. r²SCAN's lowest band from the last start that moves the guest 1.8 Å or more is given, with any that ends in a well preferred.", "definitions": "The solution energy is the cell's with the guest, less the host's and that of an atom of the guest's element. Where the host relaxed to a lower state once the guest was taken out, that state is the reference (host_settled_by_eV). The barrier is the path's top over its start, and the top over the element is the sum of those two. Any settling of the glass along the path counts in its top and end. An element's reference is its crystal, relaxed in each functional: body-centred cubic Li. A rate is (kT/h) exp(−barrier/kT), with that prefactor assumed, for a guest that is already at the start. It ignores the hop back, and so is no rate of diffusion. Neighbours lie within 0.45 Å of the sum of the two covalent radii. Charges and volumes are Bader's, and are null where the program warned of unstable basins at or beside the guest, and for Be, whose charges proved erratic. Moments are Hirshfeld's, and in a host that is otherwise no magnet a small one on the cell alone may be an artefact. atoms_near lists those within 3.6 Å of the guest, by their x, y and z from it in Å. band is at the one k-point, and gives each image's distance of the guest from its start in Å, and its energy in eV. Of the other bands, an unfinished one was usually stopped as too high, so its top is no saddle, and one to no well ends under 0.05 eV below its top. band's_warnings are the program's own codes. estimated_change_at_a_relaxed_volume_eV comes from the pressures and the bulk modulus, and isn't included in any value.", "lab_check": "This missed its check. In 16 scored cases in glasses of metals alone, the main method's mean barrier was on average 48% from the measured activation energy of diffusion (Hahn et al., 1987; Dörner and Mehrer, 1991; Sharma et al., 1994; Faupel et al., 2003; Rigoni et al., 2024), and too low in all, where our mark was 20%. So these single hops' barriers and rates shouldn't be taken for those of long-range diffusion. Changes between guests in one glass were off by a mean of 0.18 eV, or 65% of their measured size, and 8 of the 8 over 0.3 eV had the right sign. Ag's mean barrier in CuZr was 32% over a doubtful measurement that we had set aside beforehand. No solution energy was checked.", "known_errors": "Sites differ, so in nitrides and carbides a case's mean solution energy has a standard error of about 0.24 eV (34% of its typical size), and its mean barrier one of 0.23 eV (18%). In other hosts those are 0.16 eV (26%) and 0.18 eV (16%). A missed path leaves a barrier too high, and a missed site leaves a solution energy too high and usually its barrier too low. A settling of the glass that no run exposed counts as binding, and leaves a solution energy too low. The later rounds of the search lowered the first round's top by over 0.1 eV in 161 of 791 voids. In 5% of hops the motion across the top is chiefly the host's, so the barrier of the guest's own step may differ. In 15 cases, a search twice as hard from another seed moved 90 solution energies by a mean of 0.24 eV (31% of their mean size): 22 down and 14 up by over 0.1 eV, and at worst by 2.0. It moved 88 barriers by a mean of 0.29 eV (22% of their mean size): 22 down and 24 up by over 0.1 eV, and at worst by 2.5. It moved those 15 cases' mean barriers by a mean of 0.16 eV (12% of their mean size). Going from the one k-point to the mesh moved 1309 barriers of voids and vacancies by a mean of 0.05 eV (5% of their mean size), and a 3×3×3 mesh then moved 16 voids' barriers by a mean of 0.02 eV (1% of their mean size). VASP's r²SCAN, on the same structures, differed from 23 barriers by a mean of 0.005 eV (0.5% of their mean size). The test of a top's order left 13 voids' barriers unchanged, 12 of them in metallic glasses. Three more, in trial cells of nitrides, gave no comparison, as the repeat found a lower start. No larger cell was tried.", "the_host": {"cells": "3 periodic cells with no surface, chosen from four or five for a low energy and no strong Bragg peak, though so small a cell can be partly ordered or demixed. Learned potentials quenched them from the melt (NEP89, under 1 GPa, at about 9 K/ps; PET-MAD-S 1.6 at about 60 and 70 K/ps). The learned PET-MAD-S 1.6 annealed each briefly and kept whichever of 550 or more local disturbances, swaps of unlike atoms among them, lowered it, and r²SCAN relaxed it to about zero stress. Such a glass can still settle further, and a deposited film can be more porous, less pure or crystalline.", "atoms_in_a_cell": {"Ru": 50, "Ta": 50}, "in_r²SCAN_without_spin": {"density_g_cm3": 14.5, "one_cell's_rough_bulk_modulus_GPa": 250, "mean_Bader_charges_e": {"Ru": -1.0, "Ta": 1.0}}}, "over_the_voids": {"solution_energy_eV": {"count": 6, "r²SCAN's_range": [0.24, 1.38], "r²SCAN's_standard_error": 0.17, "methods'_agreement_beyond_0.05_eV": {"on_each_member's_sign": {"agree": 6, "disagree": 0}, "on_each_pair's_order": {"agree": 13, "disagree": 0, "too_close_to_tell": 2}}}, "barrier_eV": {"count": 6, "r²SCAN's_range": [0.32], "r²SCAN's_standard_error": 0.29, "methods'_agreement_beyond_0.05_eV": {"on_each_member's_sign": {"agree": 6, "disagree": 0}, "on_each_pair's_order": {"agree": 12, "disagree": 0, "too_close_to_tell": 3}}}, "top_over_the_element_eV": {"count": 6, "r²SCAN's_range": [1.09], "r²SCAN's_standard_error": 0.2, "methods'_agreement_beyond_0.05_eV": {"on_each_member's_sign": {"agree": 6, "disagree": 0}, "on_each_pair's_order": {"agree": 13, "disagree": 0, "too_close_to_tell": 2}}}}, "voids": [{"cell": 1, "solution_energy_eV": {"r²SCAN": 0.24}, "barrier_eV": {"r²SCAN": 1.69, "PBEsol": 1.72, "RPBE": 1.58}, "top_over_the_element_eV": {"r²SCAN": 1.93, "PBEsol": 1.93, "RPBE": 1.8}, "end_over_start_eV": {"r²SCAN": 1.35, "PBEsol": 1.38, "RPBE": 1.31}, "log10_of_the_hop's_rate_per_s": {"100 °C": {"r²SCAN": -9.9, "PBEsol": -10.3, "RPBE": -8.5, "spread": 1.8}, "400 °C": {"r²SCAN": 0.5, "PBEsol": 0.3, "RPBE": 1.3, "spread": 1.0}}, "in_r²SCAN": {"start's_distance_from_the_void_Å": 0.9, "at_the_start": {"neighbours": {"Ru": {"count": 6, "shortest_Å": 2.29, "mean_Å": 2.62}, "Ta": {"count": 5, "shortest_Å": 2.4, "mean_Å": 2.73}}, "charge_e": 0.8, "volume_Å³": 2.6, "moment_μB": 0.0}, "host_atoms_displaced_over_1_Å_at_the_start": {}, "rise_in_the_cell's_pressure_on_insertion_GPa": 1.33, "estimated_change_at_a_relaxed_volume_eV": {"solution_energy": -0.03, "barrier": -0.05}, "at_the_top": {"neighbours": {"Ru": {"count": 4, "shortest_Å": 2.26, "mean_Å": 2.72}, "Ta": {"count": 6, "shortest_Å": 2.41, "mean_Å": 2.84}}, "charge_e": 0.81, "volume_Å³": 2.8, "moment_μB": 0.0}, "moving_most_across_the_top": "the guest", "at_the_end": {"neighbours": {"Ru": {"count": 4, "shortest_Å": 2.24, "mean_Å": 2.67}, "Ta": {"count": 6, "shortest_Å": 2.41, "mean_Å": 2.73}}, "charge_e": 0.8, "volume_Å³": 2.7, "moment_μB": 0.0}, "jump_Å": 2.54, "neighbours_left_behind": 6, "other_atoms_that_moved_over_1_Å": ["Ru 1.2"], "band": [[0.0, 0.0], [0.2, 0.24], [0.6, 0.65], [1.2, 1.38], [1.8, 1.61], [2.3, 1.44], [2.5, 1.33]], "other_bands'_tops_eV": ["1.61", "2.17 (unfinished)", "2.17 (unfinished)", "2.27 (unfinished)"], "moved_with_spin": false}}, {"cell": 1, "solution_energy_eV": {"PBEsol": 0.58, "RPBE": 0.67}, "barrier_eV": {"RPBE": 1.61}, "top_over_the_element_eV": {"PBEsol": 2.44, "RPBE": 2.28}, "end_over_start_eV": {"PBEsol": 1.03, "RPBE": 0.77}, "log10_of_the_hop's_rate_per_s": {"100 °C": {"r²SCAN": -12.2, "PBEsol": -12.2, "RPBE": -8.9, "spread": 3.3}, "400 °C": {"r²SCAN": -0.8, "PBEsol": -0.8, "RPBE": 1.1, "spread": 1.9}}, "in_r²SCAN": {"start's_distance_from_the_void_Å": 0.3, "at_the_start": {"neighbours": {"Ru": {"count": 6, "shortest_Å": 2.33, "mean_Å": 2.56}, "Ta": {"count": 4, "shortest_Å": 2.41, "mean_Å": 2.7}}, "charge_e": 0.8, "volume_Å³": 2.5, "moment_μB": 0.0}, "host_atoms_displaced_over_1_Å_at_the_start": {}, "rise_in_the_cell's_pressure_on_insertion_GPa": 1.16, "estimated_change_at_a_relaxed_volume_eV": {"solution_energy": -0.02, "barrier": -0.09}, "at_the_top": {"neighbours": {"Ru": {"count": 7, "shortest_Å": 2.37, "mean_Å": 2.67}, "Ta": {"count": 4, "shortest_Å": 2.38, "mean_Å": 2.79}}, "charge_e": 0.81, "volume_Å³": 2.7, "moment_μB": 0.0}, "moving_most_across_the_top": "Ta, 2.7 Å from the guest", "at_the_end": {"neighbours": {"Ru": {"count": 6, "shortest_Å": 2.37, "mean_Å": 2.63}, "Ta": {"count": 5, "shortest_Å": 2.48, "mean_Å": 2.76}}, "charge_e": 0.81, "volume_Å³": 2.7, "moment_μB": 0.0}, "jump_Å": 2.54, "neighbours_left_behind": 5, "other_atoms_that_moved_over_1_Å": ["Ta 1.8", "Ru 1.1", "Ta 1.1"], "band": [[0.0, 0.0], [0.2, 0.43], [0.3, 1.15], [0.4, 1.65], [0.5, 1.78], [0.6, 1.68], [0.7, 1.7], [1.4, 1.77], [2.2, 1.41], [2.4, 0.98], [2.5, 0.81]], "other_bands'_tops_eV": ["1.84", "1.97", "2.11", "2.23", "1.98 (unfinished)"], "moved_with_spin": false, "rise_in_the_cell's_pressure_from_start_to_top_GPa": 1.24}}, {"cell": 2, "barrier_eV": {"PBEsol": 0.49, "RPBE": 0.4}, "end_over_start_eV": {"PBEsol": 0.31}, "log10_of_the_hop's_rate_per_s": {"100 °C": {"r²SCAN": 7.7, "PBEsol": 6.3, "RPBE": 7.4, "spread": 1.4}, "400 °C": {"r²SCAN": 10.3, "PBEsol": 9.5, "RPBE": 10.1, "spread": 0.8}}, "in_r²SCAN": {"start's_distance_from_the_void_Å": 0.1, "at_the_start": {"neighbours": {"Ru": {"count": 5, "shortest_Å": 2.29, "mean_Å": 2.39}, "Ta": {"count": 4, "shortest_Å": 2.46, "mean_Å": 2.7}}, "charge_e": 0.79, "volume_Å³": 2.4, "moment_μB": 0.0}, "host_atoms_displaced_over_1_Å_at_the_start": {}, "rise_in_the_cell's_pressure_on_insertion_GPa": 1.33, "estimated_change_at_a_relaxed_volume_eV": {"solution_energy": -0.04, "barrier": -0.02}, "at_the_top": {"neighbours": {"Ru": {"count": 6, "shortest_Å": 2.2, "mean_Å": 2.56}, "Ta": {"count": 4, "shortest_Å": 2.3, "mean_Å": 2.82}}, "charge_e": 0.79, "volume_Å³": 2.5, "moment_μB": 0.0, "atoms_near": "Ru -0.08 0.76 -2.06; Ru 1.03 1.99 0.32; Ta -0.62 -2.19 -0.38; Ru 1.16 -1.09 1.69; Ru -1.87 1.57 0.16; Ta -0.40 1.02 2.34; Ru -2.37 -0.59 -1.70; Ta 2.23 -1.90 -0.73; Ru 3.10 0.50 0.37; Ta -3.16 -0.90 0.82; Ta -0.95 -2.04 2.72; Ta 2.52 1.34 -2.08"}, "moving_most_across_the_top": "the guest", "at_the_end": {"neighbours": {"Ru": {"count": 6, "shortest_Å": 2.21, "mean_Å": 2.59}, "Ta": {"count": 4, "shortest_Å": 2.37, "mean_Å": 2.61}}, "charge_e": 0.79, "volume_Å³": 2.5, "moment_μB": 0.0}, "jump_Å": 2.43, "neighbours_left_behind": 4, "other_atoms_that_moved_over_1_Å": [], "band": [[0.0, 0.0], [0.4, 0.11], [0.9, 0.33], [1.4, 0.48], [1.9, 0.37], [2.2, 0.3], [2.4, 0.28]], "other_bands'_tops_eV": ["0.48", "0.48", "0.48", "0.99", "0.78 (unfinished)", "0.99 (unfinished)"], "moved_with_spin": false, "rise_in_the_cell's_pressure_from_start_to_top_GPa": 0.3}}, {"cell": 2, "doubts": ["Some of these results are doubtful; see the notes after them."], "solution_energy_eV": {"r²SCAN": 1.18, "PBEsol": 1.17, "RPBE": 1.15}, "barrier_eV": {"r²SCAN": 0.6, "PBEsol": 0.55, "RPBE": 0.54}, "top_over_the_element_eV": {"r²SCAN": 1.78, "PBEsol": 1.71, "RPBE": 1.69}, "end_over_start_eV": {"r²SCAN": 0.6, "PBEsol": 0.54, "RPBE": 0.52}, "log10_of_the_hop's_rate_per_s": {"100 °C": {"r²SCAN": 4.8, "PBEsol": 5.5, "RPBE": 5.7, "spread": 0.9}, "400 °C": {"r²SCAN": 8.7, "PBEsol": 9.1, "RPBE": 9.1, "spread": 0.4}}, "in_r²SCAN": {"start's_distance_from_the_void_Å": 1.0, "at_the_start": {"neighbours": {"Ru": {"count": 4, "shortest_Å": 2.39, "mean_Å": 2.48}, "Ta": {"count": 6, "shortest_Å": 2.38, "mean_Å": 2.69}}, "charge_e": 0.79, "volume_Å³": 2.5, "moment_μB": 0.0, "atoms_near": "Ta -1.35 -0.66 1.84; Ru -0.77 -2.19 -0.56; Ta 1.94 1.13 -0.93; Ru -0.67 2.09 -1.09; Ru 1.42 0.02 2.04; Ru 2.09 -1.49 -0.44; Ta -0.40 -0.62 -2.52; Ta -2.73 0.28 -0.61; Ta 0.23 2.43 1.41; Ta 0.69 -2.61 1.41; Ru -2.52 2.14 1.25"}, "host_atoms_displaced_over_1_Å_at_the_start": {}, "rise_in_the_cell's_pressure_on_insertion_GPa": 1.39, "estimated_change_at_a_relaxed_volume_eV": {"solution_energy": -0.04, "barrier": -0.01}, "at_the_top": {"neighbours": {"Ru": {"count": 3, "shortest_Å": 2.47, "mean_Å": 2.56}, "Ta": {"count": 6, "shortest_Å": 2.28, "mean_Å": 2.62}}, "charge_e": 0.79, "volume_Å³": 2.6, "moment_μB": 0.0}, "moving_most_across_the_top": "the guest", "at_the_end": {"neighbours": {"Ru": {"count": 5, "shortest_Å": 2.43, "mean_Å": 2.83}, "Ta": {"count": 6, "shortest_Å": 2.32, "mean_Å": 2.62}}, "charge_e": 0.79, "volume_Å³": 2.6, "moment_μB": 0.0}, "jump_Å": 3.18, "neighbours_left_behind": 7, "other_atoms_that_moved_over_1_Å": ["Ru 1.3", "Ta 1.2", "Ru 1.1", "Ta 1.0"], "band": [[0.0, 0.0], [0.1, 0.44], [0.6, 0.62], [1.6, 0.62], [2.2, 0.68], [2.7], [3.2, 0.62]], "other_bands'_tops_eV": ["0.82 (to no well)", "1.27 (unfinished)", "1.43 (unfinished)", "1.58 (unfinished)", "1.18 (unfinished)"], "proposed_paths_that_gave_no_band": 1, "moved_with_spin": false, "rise_in_the_cell's_pressure_from_start_to_top_GPa": 0.2}, "notes_on_the_results": {"doubts": ["The end lies under 0.05 eV below the top, on the band or in the single points, so the guest may fall straight back."]}}, {"cell": 3, "solution_energy_eV": {"r²SCAN": 1.38, "PBEsol": 1.4, "RPBE": 1.36}, "barrier_eV": {"r²SCAN": 0.41, "PBEsol": 0.35, "RPBE": 0.27}, "top_over_the_element_eV": {"r²SCAN": 1.79, "PBEsol": 1.75, "RPBE": 1.63}, "end_over_start_eV": {"r²SCAN": -0.15, "PBEsol": -0.17, "RPBE": -0.25}, "log10_of_the_hop's_rate_per_s": {"100 °C": {"r²SCAN": 7.3, "PBEsol": 8.1, "RPBE": 9.2, "spread": 1.9}, "400 °C": {"r²SCAN": 10.1, "PBEsol": 10.5, "RPBE": 11.1, "spread": 1.0}}, "in_r²SCAN": {"start's_distance_from_the_void_Å": 0.2, "at_the_start": {"neighbours": {"Ru": {"count": 3, "shortest_Å": 2.36, "mean_Å": 2.67}, "Ta": {"count": 7, "shortest_Å": 2.37, "mean_Å": 2.65}}, "charge_e": 0.78, "volume_Å³": 2.5, "moment_μB": 0.0, "atoms_near": "Ru -0.61 -1.41 -1.79; Ta 1.97 -1.23 -0.49; Ta -1.83 -0.78 1.34; Ta 0.24 1.40 1.98; Ta 1.02 1.51 -1.70; Ru -1.36 2.15 0.14; Ta -2.34 0.35 -1.36; Ta 0.86 -1.49 2.40; Ru -0.24 -3.06 0.44; Ta 2.92 1.04 0.74; Ru 1.30 3.21 0.26"}, "host_atoms_displaced_over_1_Å_at_the_start": {}, "rise_in_the_cell's_pressure_on_insertion_GPa": 1.43, "estimated_change_at_a_relaxed_volume_eV": {"solution_energy": -0.04, "barrier": -0.04}, "at_the_top": {"neighbours": {"Ru": {"count": 3, "shortest_Å": 2.53, "mean_Å": 2.72}, "Ta": {"count": 6, "shortest_Å": 2.3, "mean_Å": 2.69}}, "charge_e": 0.8, "volume_Å³": 2.8, "moment_μB": 0.0}, "moving_most_across_the_top": "the guest", "at_the_end": {"neighbours": {"Ru": {"count": 3, "shortest_Å": 2.45, "mean_Å": 2.67}, "Ta": {"count": 7, "shortest_Å": 2.49, "mean_Å": 2.81}}, "charge_e": 0.8, "volume_Å³": 2.8, "moment_μB": 0.0}, "jump_Å": 3.06, "neighbours_left_behind": 7, "other_atoms_that_moved_over_1_Å": ["Ta 1.1"], "band": [[0.0, 0.0], [0.1, 0.08], [0.3, 0.18], [0.4, 0.01], [0.7, 0.01], [1.1, 0.28], [1.6, 0.44], [2.0, 0.36], [2.5, 0.18], [2.8, -0.04], [3.1, -0.15]], "band's_warnings": ["neb_end_point"], "other_bands'_tops_eV": ["0.44", "0.44", "1.21 (unfinished)", "1.22 (unfinished)"], "moved_with_spin": false, "rise_in_the_cell's_pressure_from_start_to_top_GPa": 0.64}}, {"cell": 3, "solution_energy_eV": {"r²SCAN": 0.77, "PBEsol": 0.76, "RPBE": 0.74}, "barrier_eV": {"r²SCAN": 0.32, "PBEsol": 0.34, "RPBE": 0.28}, "top_over_the_element_eV": {"r²SCAN": 1.09, "PBEsol": 1.1, "RPBE": 1.03}, "end_over_start_eV": {"r²SCAN": 0.03, "PBEsol": -0.02, "RPBE": -0.02}, "log10_of_the_hop's_rate_per_s": {"100 °C": {"r²SCAN": 8.6, "PBEsol": 8.3, "RPBE": 9.0, "spread": 0.7}, "400 °C": {"r²SCAN": 10.8, "PBEsol": 10.6, "RPBE": 11.0, "spread": 0.4}}, "in_r²SCAN": {"start's_distance_from_the_void_Å": 0.5, "at_the_start": {"neighbours": {"Ru": {"count": 5, "shortest_Å": 2.28, "mean_Å": 2.51}, "Ta": {"count": 5, "shortest_Å": 2.5, "mean_Å": 2.75}}, "charge_e": 0.8, "volume_Å³": 2.5, "moment_μB": 0.0, "atoms_near": "Ru -1.39 1.03 1.50; Ru 1.81 -1.37 0.36; Ru -1.26 0.16 -2.13; Ta -0.37 -2.10 -1.30; Ta -0.18 2.43 -0.66; Ru 1.81 0.45 -1.73; Ta 0.50 -0.30 2.57; Ru -0.59 -2.60 1.27; Ta 2.49 1.66 0.57; Ta -2.99 -0.55 -0.32"}, "host_atoms_displaced_over_1_Å_at_the_start": {}, "rise_in_the_cell's_pressure_on_insertion_GPa": 1.29, "estimated_change_at_a_relaxed_volume_eV": {"solution_energy": -0.03, "barrier": -0.02}, "at_the_top": {"neighbours": {"Ru": {"count": 5, "shortest_Å": 2.26, "mean_Å": 2.55}, "Ta": {"count": 5, "shortest_Å": 2.47, "mean_Å": 2.92}}, "charge_e": 0.8, "volume_Å³": 2.6, "moment_μB": 0.0, "atoms_near": "Ru 1.92 0.66 -1.00; Ru 1.35 -1.52 1.16; Ru -2.15 0.05 -1.03; Ta -0.56 2.37 0.44; Ta -1.19 -2.22 -0.14; Ru -1.64 0.46 2.04; Ru 0.07 2.01 -2.36; Ta 2.19 1.62 1.49; Ta 0.92 -0.68 -2.94; Ta 0.27 -0.47 3.30"}, "moving_most_across_the_top": "the guest", "at_the_end": {"neighbours": {"Ru": {"count": 5, "shortest_Å": 2.37, "mean_Å": 2.61}, "Ta": {"count": 5, "shortest_Å": 2.54, "mean_Å": 2.83}}, "charge_e": 0.81, "volume_Å³": 2.8, "moment_μB": 0.0}, "jump_Å": 1.95, "neighbours_left_behind": 5, "other_atoms_that_moved_over_1_Å": ["Ru 1.3"], "band": [[0.0, 0.0], [0.3, 0.14], [0.5, 0.27], [1.0, 0.33], [1.3, 0.26], [1.7, 0.03], [1.9, -0.07]], "other_bands'_tops_eV": ["0.84 (unfinished)", "0.85 (unfinished)", "1.15 (unfinished)", "1.30 (unfinished)"], "moved_with_spin": false, "rise_in_the_cell's_pressure_from_start_to_top_GPa": 0.32}}], "run_times": ["a search for paths on the learned potential PET-MAD-S 1.6 (101 atoms): 1,990 s on 16 vCPUs (AMD EPYC).", "r²SCAN relaxations and elastic bands in our DFT code, for a guest in a void, 7 runs (101 atoms): 55 to 121 s each on one H100.", "searches for saddles and their ends with a learned potential, and not DFT, 6 runs (101 atoms): 65 to 121 s each on one shared H100.", "r²SCAN relaxations and elastic bands in our DFT code, for a guest in a void, 6 runs (101 atoms): 1,287 to 4,793 s each on 16 vCPUs (AMD EPYC, AMD EPYC 9755, Intel Xeon, Intel Xeon 6975P-C).", "searches for lower electronic states, and single points in r²SCAN, PBEsol and RPBE, in our DFT code, 6 runs (101 atoms): 145 to 184 s each on one H100.", "a search for paths on the learned potential PET-MAD-S 1.6 (101 atoms): 2,189 s on 4 vCPUs (AMD EPYC).", "r²SCAN relaxation of an element's crystal in our DFT code (1 atoms): 8 s on 8 vCPUs (AMD EPYC).", "PBEsol relaxation of an element's crystal in our DFT code (1 atoms): 7 s on 8 vCPUs (AMD EPYC).", "RPBE relaxation of an element's crystal in our DFT code (1 atoms): 6 s on 8 vCPUs (AMD EPYC).", "searches for lower electronic states, and single points in r²SCAN, PBEsol and RPBE, in our DFT code, 3 runs (100 atoms): 46 to 56 s each on one H200."]}